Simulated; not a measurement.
{"formula": "Sr3(SH)4S", "space_group": "P-3m1", "property": "relaxed structure and formation energy", "method": {"name": "r²SCAN+rVV10", "program": "dft", "known_error": "On layered crystals in our tests, it missed measured formation enthalpies by 0.08 eV per atom and volumes by 1.9% on average. Its competing phases and elements may have used any of our builds. Put on one zero, their energies agreed within 0.13 meV per atom in nine of ten, but about one magnetic run in fifty ended in another state."}, "notes": ["A learned potential took the relaxation's first steps, and DFT finished it. No distortion of lower symmetry was looked for, except any that an order of spins or orbitals brings, so the crystal may be unstable against one.", "The hull is built from a list of measured and predicted phases of these elements, in the same method. Most of those were relaxed by a learned potential and then loosely by DFT, which in a few left the potential's cell as it was.", "The formation energy leaves out zero-point energy, which matters with so much hydrogen.", "A label such as Sr1 counts that element's sites, in the structure's order.", "Our list of phases has no other structure of this formula, so none was compared.", "The gap in r²SCAN+rVV10 is typically 20 to 30% too narrow, by our tests."], "structure": {"cell": {"a": 4.486, "c": 15.626}, "sites": [["Sr", "1a", 0, 0, 0], ["Sr", "2d", "1/3", "2/3", 0.3918], ["H", "2d", "1/3", "2/3", 0.1777], ["H", "2d", "1/3", "2/3", 0.7865], ["S", "1b", 0, 0, 0.5], ["S", "2d", "1/3", "2/3", 0.0919], ["S", "2d", "1/3", "2/3", 0.7006]], "relaxed_in": "r²SCAN+rVV10", "before_relaxation": {"source": "a calculated one, made by putting other elements into a structure from the Materials Project or the Crystallography Open Database and relaxing it with the learned potential PET-OMat", "space_group": "P-3m1", "cell": {"a": 4.561, "c": 16.329}, "sites": [["Sr", "1a", 0, 0, 0], ["Sr", "2d", "1/3", "2/3", 0.3972], ["H", "2d", "1/3", "2/3", 0.1697], ["H", "2d", "1/3", "2/3", 0.7726], ["S", "1b", 0, 0, 0.5], ["S", "2d", "1/3", "2/3", 0.0872], ["S", "2d", "1/3", "2/3", 0.6901]]}}, "values": {"formation_energy_eV_per_atom": -1.279, "energy_above_hull_meV_per_atom": 57, "cohesive_energy_eV_per_atom": 3.83, "band_gap_eV": 3.45, "gap_is_direct": false, "least_direct_gap_eV": 3.84, "density_g_per_cm3": 2.6, "volume_Å3_per_atom": 22.69, "magnetic_order": "none", "dimensions_of_bonding": 2, "is_polar": false, "nearest_neighbours_Å": {"H–S": 1.34, "Sr–S": 2.96}, "neighbours": {"Sr1": "6 S at 2.96 Å [SrS₆ octahedron, angles 82 to 98°]", "Sr2": "6 S (3 at 2.97 and 3 at 3.09 Å) [SrS₆ octahedron, angles 84 to 98°]", "H1 and H2": "1 S at 1.34 Å, facing 3 S at 3.21 Å (S–H···S 126°, beyond van der Waals contact)", "S1": "6 Sr at 3.09 Å", "S2 and S3": "1 H at 1.34 Å and 3 Sr at 2.96 to 2.97 Å"}, "lowest_mixture_of_other_formulas": [{"formula": "Sr(H2S)(SH)2", "space_group": "Pmc2_1", "share_of_atoms": 0.667, "formation_energy_eV_per_atom": -0.759, "structure_is_by_analogy": true}, {"formula": "SrS", "space_group": "Fm-3m", "share_of_atoms": 0.333, "formation_energy_eV_per_atom": -2.489, "structure_is_from": "the Materials Project"}], "energy_above_that_mixture_meV_per_atom": 57}, "notes_on_the_results": {"notes": ["Through its 6 S, Sr1 shares edges with 6 Sr. Through its 6 S, Sr2 shares edges with 9 Sr, and corners with 3 Sr (Sr–S–Sr 180°).", "The strongest bonds, judged by their lengths, form layers, and the shortest contact between those is H–H at 2.65 Å.", "The formation energy is relative to fcc Sr (ferromagnetic in r²SCAN+rVV10, unlike the real metal; the moments lower that metal by about 8 meV per Sr atom), H₂ molecules and orthorhombic S₈.", "No moments survive from a start with parallel spins.", "The band gap is indirect, from Γ to M. The least direct gap lies at M."]}, "run_times": {"relaxation_and_ground_state": ["r²SCAN+rVV10 single point (12 atoms, 36 k-points, spin-polarised): 15 s on 4 vCPUs (Intel Xeon).", "r²SCAN+rVV10 relaxation (12 atoms, 36 k-points, 7 steps): 15 s on 4 vCPUs (Intel Xeon).", "r²SCAN+rVV10 relaxation (12 atoms, 225 k-points, 2 steps): 7 s on 16 vCPUs (AMD EPYC).", "r²SCAN+rVV10 single point with band energies (12 atoms, 36 k-points, bands at 51 k-points): 10 s on 16 vCPUs (Intel Xeon).", "r²SCAN+rVV10 single point with band energies (12 atoms, 36 k-points, bands at 31 k-points): 20 s on 4 vCPUs (Intel Xeon).", "Together these used 7.9 vCPU-minutes."]}}